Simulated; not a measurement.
{"formula": "La2Ta3O8S2", "space_group": "Pnnm", "property": "point defect", "of": {"defect": "S vacancy", "site": ["S", "4g", 0.0195, 0.1327, 0]}, "method": {"name": "r²SCAN supercell at one k-point, searched from several starting structures in PBEsol, corrected for its size, and set against HSE06's band edges", "program": "VASP 6.6.1, with our DFT code for the band edges and the permittivity, and pydefect 0.10.1 for the correction", "known_error": "Seven anion vacancies' levels were 0.6 eV from measured ones on average; formation energies were 0.5 eV off for Schottky and Frenkel pairs, nearly all in halides, and a like calculation of neutral oxygen vacancies was 0.8 eV off."}, "notes": ["Charges from +2 to −2 were calculated, in a supercell of 120 atoms whose images lie 12.5 Å apart. There, at one mean-value k-point, away from Γ, VASP relaxed nine defect structures with PBEsol, and then, with r²SCAN, the best at each charge that the defect held. A relaxation stops, often at its first step in the second functional, once it is predicted to gain under 4 meV more in the first or 8 meV in the second, and that gain is counted. One that runs out of steps may have up to 50 meV left. The size correction (after Kumagai and Oba) uses a static permittivity of 17 to 29 by axis. Of two sites it is on the one that is lowest at a charge of 0, by 0.72 eV in PBEsol. Its other charges were started only there, and on another site its levels may differ.", "The remaining notes are on the crystal's structure and ground state.", "The gap in r²SCAN is typically 20 to 30% too narrow, by our tests."], "caution": "Some of these results are doubtful; see the notes after them.", "values": {"host_band_gap_eV": 1.8, "stable_charges": [2, 1], "further_charges_may_be_stable": true, "transition_levels": [{"charges": "+2/+1", "above_valence_band_eV": null, "below_conduction_band_eV": null}], "formation_energy_with_fermi_level_at_valence_band_top_eV": {"+2": -0.05, "+1": null}, "formation_energy_with_fermi_level_in_mid_gap_eV": 1.75, "growth_for_these_energies": {"favours_the_defect": "most", "chemical_potentials_from_elements_at_0_K_eV": {"S": -2.07}, "in_equilibrium_with": ["solid LaTaO₄ from the Materials Project", "solid Ta₃S₂ from the Materials Project"]}, "opposite_growth": {"chemical_potentials_from_elements_at_0_K_eV": {"S": -0.36}, "in_equilibrium_with": ["solid La₂S₃ from the Materials Project", "solid TaS₂ from the Materials Project", "solid LaTa₇O₁₉ from the Materials Project"], "adds_to_formation_energy_eV": 1.7}}, "structure": {"cell": {"a": 9.893, "b": 11.83, "c": 7.657}, "sites": [["La", "4g", 0.2055, 0.3353, 0], ["La", "4g", 0.2713, 0.8449, 0], ["Ta", "4e", 0, 0, 0.287], ["Ta", "8h", 0.1365, 0.5809, 0.2502], ["O", "4g", 0.1332, 0.554, 0], ["O", "4g", 0.3493, 0.0498, 0], ["O", "8h", 0.0558, 0.3976, 0.2559], ["O", "8h", 0.1969, 0.9756, 0.2656], ["O", "8h", 0.2129, 0.7226, 0.25], ["S", "4g", 0.0195, 0.1327, 0], ["S", "4g", 0.4822, 0.6536, 0]], "relaxed_in": "r²SCAN", "starting_structure": "a calculated one from the Materials Project"}, "ground_state": {"method": "r²SCAN", "program": "our DFT code", "energy_above_hull_meV_per_atom": 0, "magnetic_order": "none"}, "notes_on_the_results": {"notes": ["Aligned by the mean electrostatic potential, HSE06's valence-band top lies 0.32 eV below r²SCAN's, and its conduction-band bottom 0.32 eV above r²SCAN's, whose gap is 1.16 eV with the supercell's settings. These values leave out spin–orbit coupling, which narrows the ground state's gap by 0.02 eV. Unless it is said below, a deep level stays put while those edges move, so its depth changes by that edge's shift.", "The level (+2/+1) isn't settled: at a charge of +1, its electron might trap itself in so polar a crystal, and no distortion that would trap it was calculated. It isn't known whether the defect can turn negative.", "At a charge of +2, its 2 nearest Ta (at first 2.71 Å away) move about 0.3 Å outwards, its 2 nearest La (at first 2.89 to 3.02 Å away) move about 0.15 Å outwards, its nearest S (at first 3.16 Å away) moves about 0.35 Å inwards, and its 4 nearest O (at first 3.22 to 3.27 Å away) move by under 0.05 Å on average.", "These further numbers aren't settled. With a calculated band mass of 2.7 free-electron masses, a hydrogen-like model would bind the electron at a charge of +1 by roughly 0.29 eV, though it doesn't hold for so tight an orbit.", "A separate search, for the crystal's doping limits, found this defect lower, with a formation energy at the valence-band top of −0.65 eV at a charge of +5 and −0.96 eV at +4, though perhaps on another site. So a stable charge or a level may be missing or wrong here. Whether a charge more negative than +1 is stable isn't known, since that turns on an energy that this method can't give.", "These numbers aren't settled, and are only for information. With the Fermi level at the valence-band top, the formation energy came out at 1.54 eV or less at a charge of +1 and 3.27 eV or less at 0. A bound isn't a run's energy, but that of the next charge with a weakly bound carrier added.", "O₂ is taken as no richer than at 1000 K and 1 bar, and all else is at 0 K. With the Fermi level less than 0.03 eV above the valence-band top its energy is below zero, so it would form until it had pushed the Fermi level back."]}, "run_times": {"this_property": ["Our DFT code, r²SCAN single point (60 atoms, 12 k-points): 35 s on 4 vCPUs (AMD EPYC).", "Our DFT code, HSE06 single point with band energies (60 atoms, 12 k-points, bands at 2 k-points): 12 min on 32 vCPUs (AMD EPYC).", "Our DFT code, r²SCAN single point with band energies (60 atoms, 24 k-points, bands at 4 k-points): 19 s on 16 vCPUs (AMD EPYC).", "Our DFT code, r²SCAN DFPT Γ-point phonons, permittivity and Born charges with their ground state (60 atoms, 24 k-points, further k-points of its own for the field's response): 13 min on 16 vCPUs (Intel Xeon).", "pydefect, finite-size charge corrections, 7 runs: 2 to 3 s each on 4 vCPUs, summing to 17 s.", "Its runs, timed or not, include those on the perfect crystal, and any on an element, but not those behind its hull of competing phases."]}}